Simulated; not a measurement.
{"formula": "Cd8Te7Se", "space_group": "F-43m", "property": "point defect", "of": {"defect": "F on Se's site"}, "method": {"name": "HSE06 supercell at one k-point, with the atoms relaxed from where r²SCAN+rVV10 left them after a search in PBEsol, and corrected for its size, with r²SCAN+rVV10's changes of energy in a larger supercell of 128 atoms", "program": "VASP 6.6.1, with our DFT code for the band gap and the permittivities, and pydefect 0.10.1 for the correction", "known_error": "Twenty donors' levels were 0.13 eV from measured ones on average, but the eight deeper than 0.1 eV were 0.3 off and the worst 1.2; those tests had no larger supercell and no relaxation in the hybrid."}, "notes": ["Charges from +1 to −1 were calculated, in a supercell of 64 atoms whose images lie 12.9 Å apart. There, at one mean-value k-point, away from Γ, VASP relaxed ten defect structures with PBEsol, and then, with r²SCAN+rVV10, the best at each charge that the defect held. A relaxation stops, often at its first step in the second functional, once it is predicted to gain under 4 meV more in the first or 8 meV in the second, and that gain is counted. One that runs out of steps may have up to 50 meV left. The size correction (after Kumagai and Oba) uses a static permittivity of 10.5.", "Only the nearest neighbours are listed, so longer bonds may be left out.", "The remaining notes are on the crystal's structure and ground state.", "Without spin–orbit coupling, a narrow gap in r²SCAN+rVV10 of a compound of Sb, Te, Hg or Tl can be too wide as well as too narrow.", "With spin–orbit coupling a gap in r²SCAN+rVV10 is usually too narrow, so it needn't be nearer the real one than the gap without."], "caution": "Some of these results are doubtful; see the notes after them.", "values": {"host_band_gap_eV": 1.4, "stable_charges": [1, -1], "further_charges_may_be_stable": true, "transition_levels": [{"charges": "+1/-1", "above_valence_band_eV": 1.34, "below_conduction_band_eV": 0.06}]}, "structure": {"cell": {"a": 12.931}, "sites": [["Cd", "16e", 0.1254, 0.1254, 0.1254], ["Cd", "16e", 0.6201, 0.6201, 0.6201], ["Te", "4a", 0, 0, 0], ["Te", "24g", 0.5011, 0.25, 0.25], ["Se", "4b", 0.5, 0.5, 0.5]], "relaxed_in": "r²SCAN+rVV10", "starting_structure": "an ordered model of a disordered alloy, made by putting other elements into a structure from the Materials Project or the Crystallography Open Database and relaxing it with the learned potential PET-OMat"}, "ground_state": {"method": "r²SCAN+rVV10", "program": "our DFT code", "energy_above_hull_meV_per_atom": 7, "magnetic_order": "none"}, "notes_on_the_results": {"notes": ["VASP then relaxed the perfect cell and two of the defect's structures in HSE06, on the same lattice but without dispersion forces. The perfect cell's atoms hardly moved. The valence-band top is the perfect cell's highest level, moved by r²SCAN's step from its k-point to the true top, and the gap of 1.4 eV is HSE06's by our DFT code. These values leave out spin–orbit coupling, which narrows the ground state's gap by 0.25 eV.", "With r²SCAN+rVV10, VASP also relaxed the states that are stable or nearly so in a larger supercell, of 128 atoms whose images lie 18.3 Å apart, and corrected them likewise. That changed their energies by +0.03 eV at +1 and +0.04 eV at −1. HSE06 wasn't run in that cell, and its energies at those charges are given the same changes.", "As the Fermi level rises through the gap, the defect's charge goes from +1 to −1. (+1/−1) lies 1.34 eV above the valence-band top and 0.06 eV below the conduction-band bottom. It takes more than one electron at once, but there the charge 0 lies 0.05 eV higher by a hydrogen-like estimate, so near that a negative U isn't shown.", "Counting from the valence-band top, the study from r²SCAN+rVV10's energies, in the same gap, has (+1/−1) at 1.12 eV.", "At a charge of +1, it has 3 Cd at 2.39 to 2.44 Å, where Se had 4 Cd at 2.69 Å (of which 1 Cd is now 4.32 Å away), and lies 0.7 Å off the site, and one Cd atom has moved 0.9 Å away from the defect's site. At a charge of −1, it has 3 Cd at 2.25 to 2.71 Å, where Se had 4 Cd at 2.69 Å (of which 1 Cd is now 3.37 Å away), and lies 1.2 Å off the site, and one Cd atom has moved 1.0 Å towards the defect's site.", "The defect's own relaxation in HSE06 gained 0.01 eV at +1 and 0.01 eV at −1.", "The level (+1/−1) lies so near the conduction-band bottom that the charge −1 may not be stable.", "The remaining notes are on the crystal's structure and ground state.", "The ground state's band edges weren't searched for again with spin–orbit coupling, so its gap with that may be too wide."]}, "run_times": {"this_property": ["Our DFT code, r²SCAN single point, 2 runs (16 atoms): 13 s (16 k-points) and 24 s (4×4×4 k-mesh) on 4 vCPUs (AMD EPYC).", "Our DFT code, r²SCAN single point with band energies, 3 runs (16 atoms): from 15 s (16 k-points, bands at 2 k-points) to 37 s (16 k-points, bands at 22 k-points) on 4 vCPUs (AMD EPYC), summing to 67 s.", "Our DFT code, HSE06 single point with band energies (16 atoms, 3×3×3 k-mesh, bands at 1 k-point): 1.8 min on 16 vCPUs (AMD EPYC).", "Our DFT code, r²SCAN DFPT Γ-point phonons, permittivity and Born charges with their ground state (16 atoms, 4×4×4 k-mesh, 6×6×6 k-mesh for the density and further k-points of its own for the field's response): 3.1 min on 16 vCPUs (AMD EPYC).", "pydefect, finite-size charge corrections, 13 runs: 2 to 4 s each on 4 vCPUs, summing to 35 s.", "Its runs, timed or not, include those on the perfect crystal, and the semilocal search for the defect's structures."]}}